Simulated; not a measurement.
{"formula": "Li2HgZnF6", "space_group": "R3", "property": "electric field gradients and quadrupole couplings", "method": {"name": "r²SCAN", "program": "dft", "known_error": "These runs use's own PAW data, which differ from the ground state's."}, "notes": ["The gradients are for atoms at rest. Vzz is the tensor's principal value of largest size. A coupling is the size of eQVzz/h, for the isotope's tabulated quadrupole moment Q (Stone, IAEA, INDC(NDS)-0833, 2021). A site's number counts its element's sites in the structure's order.", "Spin–orbit coupling is left out, which can move the gradients at and beside Hg. In our tests it moved some heavy elements' by next to nothing, and Bi's in Bi₂Se₃ by over half.", "We haven't compared a gradient at Hg with measurement, so the known error doesn't cover it.", "The remaining notes are on the crystal's structure and ground state.", "The gap of a halide in r²SCAN is typically 25 to 35% too narrow, by our tests.", "With spin–orbit coupling a gap in r²SCAN is usually too narrow, so it needn't be nearer the real one than the gap without."], "values": {"sites": {"Li1": {"Vzz_1e21_V_per_m2": 0.032, "asymmetry": 0.0, "isotope": "7Li", "quadrupole_coupling_size_MHz": 0.031, "highest_NQR_line_MHz": 0.016}, "Li2": {"Vzz_1e21_V_per_m2": 0.022, "asymmetry": 0.0, "isotope": "7Li", "quadrupole_coupling_size_MHz": 0.021, "highest_NQR_line_MHz": 0.011}, "Hg": {"Vzz_1e21_V_per_m2": 15.9, "asymmetry": 0.0, "Vzz_axis": "along c", "isotope": "201Hg", "quadrupole_coupling_size_MHz": 149, "highest_NQR_line_MHz": 74.4}, "Zn": {"Vzz_1e21_V_per_m2": 2.02, "asymmetry": 0.0, "isotope": "67Zn", "quadrupole_coupling_size_MHz": 5.95, "highest_NQR_line_MHz": 1.78}, "F1": {"Vzz_1e21_V_per_m2": 6.25, "asymmetry": 0.44}, "F2": {"Vzz_1e21_V_per_m2": 7.08, "asymmetry": 0.3}}}, "structure": {"cell": {"a": 5.257, "c": 13.915}, "sites": [["Li", "3a", 0, 0, 0], ["Li", "3a", 0, 0, 0.4894], ["Hg", "3a", 0, 0, 0.2181], ["Zn", "3a", 0, 0, 0.7015], ["F", "9b", 0.0117, 0.3271, 0.0919], ["F", "9b", 0.0184, 0.6059, 0.2645]], "relaxed_in": "r²SCAN", "starting_structure": "a calculated one from the Alexandria database"}, "ground_state": {"method": "r²SCAN", "program": "dft", "energy_above_hull_meV_per_atom": 30, "magnetic_order": "none"}, "run_times": {"this_property": ["r²SCAN single point with electric field gradients (10 atoms, 7×7×7 k-mesh): 17 s on 4 vCPUs (Intel Xeon)."]}}